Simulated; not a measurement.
{"formula": "NaScNp2O8", "space_group": "Cmmm", "property": "band gap", "method": {"name": "HSE06, without phonons or spin–orbit coupling", "program": "dft", "known_error": "We have no test on such magnets, and in our tests on four magnetic dioxides of actinides HSE06 missed the measured gap by 0.3 eV on average."}, "notes": ["Whether the gap is direct is judged in the zone of the magnetic cell, which is twice as large as the crystal's primitive cell and folds its bands.", "Spin–orbit coupling, which is left out, splits a partly filled f shell, and may change this gap markedly.", "The remaining notes are on the crystal's structure and ground state.", "A partly filled 5f shell has several states in r²SCAN, and a calculation can end in one that is up to 0.1 eV per atom above the lowest, with another gap and another ranking of the magnetic orders.", "The ground state's moments on neptunium are the spins alone, without the orbital moments that spin–orbit coupling brings. The real moments on neptunium, and their order, may be quite different, or they may vanish.", "r²SCAN puts the filled 5f levels of neptunium too high and the empty ones too low, so the real gap may be much wider than r²SCAN's, as it was by 1.5 to 2 eV in our tests of three dioxides.", "r²SCAN can choose the wrong magnetic order, or give one to a crystal that really has none."], "values": {"band_gap_eV": 3.13, "gap_type": "indirect, but nearly direct", "least_direct_gap_eV": 3.15, "band_gap_with_spin_orbit_eV": null}, "structure": {"cell": {"a": 6.664, "b": 6.936, "c": 6.916}, "sites": [["Na", "2a", 0, 0, 0], ["Sc", "2d", 0, 0, 0.5], ["Np", "4l", 0, 0.5, 0.2495], ["O", "4i", 0, 0.3233, 0], ["O", "4j", 0, 0.3053, 0.5], ["O", "8o", 0.2117, 0, 0.268]], "relaxed_in": "r²SCAN", "starting_structure": "a calculated one from the Alexandria database"}, "ground_state": {"method": "r²SCAN", "program": "dft", "energy_above_hull_meV_per_atom": 42, "band_gap_eV": 1.42, "band_gap_with_spin_orbit_eV": 1.09, "magnetic_order": "antiferromagnetic"}, "notes_on_the_results": {"notes": ["HSE06 with spin–orbit coupling isn't set up here for magnets. The change that the coupling makes in r²SCAN would leave a gap of 2.80 eV, but what it does to this partly filled shell there needn't hold in HSE06."]}, "run_times": {"this_property": ["HSE06 single point with band energies, 2 runs (24 atoms, 30 k-points, bands at 8 k-points, spin-polarised): 7.1 to 9.3 min each on 16 vCPUs (Intel Xeon).", "PBEsol+U single point, 2 runs (24 atoms, 12 k-points, spin-polarised): 26 to 29 s each on 4 vCPUs (Intel Xeon).", "PBEsol+U search for the lowest filling of the orbitals (24 atoms, 12 k-points, spin-polarised, light settings): 65 s on 4 vCPUs (Intel Xeon).", "Together these used 4.5 vCPU-hours."]}}